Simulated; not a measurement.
{"formula": "RbLi2P", "space_group": "Pmmn", "property": "spin–orbit splittings at the band edges", "method": {"name": "r²SCAN with spin–orbit coupling", "program": "dft", "known_error": "In our tests on 11 semiconductors with no atom heavier than tellurium, r²SCAN's split-off energies were typically 5% under the measured ones (in Carrier and Wei, arXiv:cond-mat/0403409), while its gaps are usually too narrow, and its spin splittings have had only one test against measurement (Sakano et al., arXiv:1205.3005)."}, "notes": ["The bands, and so the gap, were made self-consistent with spin–orbit coupling, with no atom moved.", "The crystal has an inversion, which with time reversal keeps every level twofold, so no band's spins are split.", "The remaining notes are on the crystal's structure and ground state.", "The gap in r²SCAN is typically 20 to 30% too narrow, by our tests."], "values": {"r²SCAN_gap_without_the_coupling_eV": 1.25, "r²SCAN_gap_with_the_coupling_eV": 1.25, "valence_top_at": "Γ", "conduction_bottom_at": "Γ", "valence_spin_splitting_meV": 0, "valence_spin_splitting_coefficient_α_eV_Å": 0, "conduction_spin_splitting_meV": 0, "conduction_spin_splitting_coefficient_α_eV_Å": 0}, "structure": {"origin_choice": 2, "cell": {"a": 4.341, "b": 6.784, "c": 6.348}, "sites": [["Rb", "2a", 0.25, 0.25, 0.0949], ["Li", "4e", 0.25, 0.0624, 0.5836], ["P", "2b", 0.25, 0.75, 0.3665]], "relaxed_in": "r²SCAN", "starting_structure": "a calculated one, made by putting other elements into a structure from the Materials Project or the Crystallography Open Database and relaxing it with the learned potential PET-OMat"}, "ground_state": {"method": "r²SCAN", "program": "dft", "energy_above_hull_meV_per_atom": 0, "magnetic_order": "none"}, "notes_on_the_results": {"notes": ["Without the coupling, neither edge is a threefold level that lies clear of the other bands, so no split-off energy is given."]}, "run_times": {"this_property": ["r²SCAN+SOC single point with band energies (8 atoms, 48 k-points, with a search for the band edges over many further k-points): 6 s on 16 vCPUs (AMD EPYC)."]}}